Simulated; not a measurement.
{"formula": "NaAg2Br4", "space_group": "Imma", "property": "Bader charges", "method": {"name": "r²SCAN+rVV10, with Bader's analysis of the density", "program": "our DFT code", "known_error": "In our tests on over 100 crystals, our DFT code's and VASP's mean charges of an element differed by 0.01 e in the median, and by about 0.3 e at most, in perchlorates, where our DFT code's match a calculation with all the electrons."}, "notes": ["Sites are numbered by element in the order of the structure's list, and are given only where an element's atoms differ by 0.05 e or more.", "A Bader charge is not an oxidation state: in a salt it's usually smaller, and in an alloy it also counts how the atoms share the space.", "Our own script averages the atoms' charges, and gives any maximum of the density on a bond between two like atoms of a non-metal or metalloid to those atoms.", "Electrons between the atoms, as in an electride, count as an atom's unless the density has a maximum there."], "caution": "The crystal's structure or ground state is in some doubt; see the notes after the results.", "values": {"mean_charges_e": {"Na": 0.87, "Ag": 0.6, "Br": -0.52}, "charges_of_unlike_sites_e": {"Br1": -0.48, "Br2": -0.56}, "mean_basin_volumes_Å3": {"Na": 9.0, "Ag": 18.9, "Br": 32.5}}, "structure": {"cell": {"a": 8.232, "b": 8.994, "c": 9.546}, "sites": [["Na", "4a", 0, 0, 0], ["Ag", "4c", 0.25, 0.25, 0.25], ["Ag", "4e", 0, 0.25, 0.7097], ["Br", "8h", 0, 0.0434, 0.2913], ["Br", "8i", 0.2233, 0.25, -0.0429]], "relaxed_in": "r²SCAN+rVV10", "starting_structure": "a calculated one from the Alexandria database"}, "ground_state": {"method": "r²SCAN+rVV10", "program": "our DFT code", "energy_above_hull_meV_per_atom": 27, "magnetic_order": "none"}, "notes_on_the_results": {"notes": ["The remaining notes are on the crystal's structure and ground state.", "The crystal's relaxation moved far from the starting structure.", "By the formula's charges, there are holes on its Ag or its anions, which r²SCAN+rVV10 may spread too far. So the real crystal may have moments or a gap, as most other salts with such holes do in our calculations."]}, "run_times": {"this_property": ["Our DFT code, r²SCAN+rVV10 single point with Bader charges (14 atoms, 256 k-points): 19 s on 16 vCPUs (Intel Xeon)."]}}